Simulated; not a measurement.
{"formula": "Hf4CuP", "space_group": "P4/mcc", "property": "surface energy and work function", "of": {"face": "(0 0 1)", "terminations": ["CuP, with 4 Hf at 1.31 Å beneath it as cut", "4 Hf, with CuP at 1.31 Å beneath it as cut"]}, "method": {"name": "r²SCAN on a slab", "program": "dft", "known_error": "In our r²SCAN tests, work functions were 0.2 eV too low on average and up to 0.7 (37 faces of 16 crystals), and five elements' mean surface energies within 21% of measurement; compounds' are untested."}, "notes": ["The surface stress is rough: in our test on one face of a metal, it went from 0.8 to 1.9 N/m with the mesh and the thickness.", "The slab's two sides differ, so its energy and stress are their means, and any pair of numbers is in the order of the terminations.", "The slab is bare and stoichiometric. A learned potential (PET-OMat) chose its cut and starting positions, from which r²SCAN relaxed it, with its middle held. A reconstruction may have been missed, and no other thickness was tried.", "The values leave out spin–orbit coupling."], "structure": {"cell": {"a": 6.44, "c": 5.225}, "sites": [["Hf", "8m", 0.159, 0.345, 0], ["Cu", "2a", 0, 0, 0.25], ["P", "2c", 0.5, 0.5, 0.25]], "relaxed_in": "r²SCAN", "starting_structure": "a calculated one from the Materials Project", "slab": {"atoms": 24, "thickness_A": 10.4, "surface_cell": {"a": 6.44, "b": 6.44, "gamma": 90.0}}}, "values": {"mean_surface_energy_J_per_m2": 1.97, "work_function_eV": [4.39, 4.12], "mean_tensile_surface_stress_averaged_over_directions_N_per_m": 1.0, "outer_atoms_move_out_from_slab_middle_A": [{"Cu": 0.01, "P": -0.3}, {"Hf": -0.16}]}, "ground_state": {"method": "r²SCAN", "program": "dft", "energy_above_hull_meV_per_atom": 60, "magnetic_order": "none"}, "notes_on_the_results": {"notes": ["The cut breaks 28.9 Hf–Hf (3.11 to 3.32 Å), 9.6 Hf–Cu (2.77 Å), 9.6 Hf–P (2.74 Å), 2.4 Cu–Cu (2.61 Å) and 2.4 P–P (2.61 Å) bonds per nm², for the two new faces together.", "Another cut of this face gives 1.93 J/m²."]}, "run_times": {"this_property": ["The learned potential PET-OMat, first guess at the structure, which DFT may not use (12 atoms): 7 s on 4 vCPUs (Intel Xeon).", "The learned potential PET-OMat, screening and relaxations of candidate slabs, 3 runs (at most 112 atoms): from 37 s (1 face) to 1.9 min (13 faces) on 16 vCPUs, summing to 3.3 min.", "r²SCAN relaxation in a fixed cell, 5 runs (cell with vacuum): from 40 s (24 atoms, 36 k-points, 5 steps) to 92 s (36 atoms, 30 k-points, 6 steps) on 16 vCPUs, summing to 5.3 min.", "r²SCAN single point, 10 runs: from 17 s (12 atoms, 1,053 k-points) to 2.3 min (48 atoms, 36 k-points, cell with vacuum) on 16 vCPUs, summing to 9.5 min.", "Together these used 4.8 vCPU-hours.", "These runs were for 5 cuts of its faces together."]}}